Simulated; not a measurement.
{"formula": "ZnS", "space_group": "P6_3mc", "property": "pair of antisites", "of": {"defect": "S and Zn on each other's sites", "ends_as": "another defect, in which an exchanged atom lies far from the site that it was given", "charge": 0}, "method": {"name": "r²SCAN supercell, relaxed in a fixed cell", "program": "dft", "known_error": "It wasn't checked against measurement; in seven tests a larger cell changed it by up to 0.34 eV, and may change it by more where the two atoms aren't neighbours or leave their sites."}, "notes": ["Two nearby atoms of unlike elements, from among S and Zn, were exchanged in a supercell of 72 atoms that repeats every 11.4 Å, and all atoms were relaxed in the fixed cell.", "Only the neutral defect was calculated, though in a crystal with a gap a charged one may cost less.", "The remaining notes are on the crystal's structure and ground state.", "The gap in r²SCAN is typically 20 to 30% too narrow, by our tests."], "structure": {"cell": {"a": 3.806, "c": 6.245}, "sites": [["Zn", "2b", "1/3", "2/3", 0], ["S", "2b", "1/3", "2/3", 0.3743]], "relaxed_in": "r²SCAN", "starting_structure": "a measured one from the Crystallography Open Database"}, "values": {"energy_to_exchange_two_nearby_atoms_eV": 7.28}, "ground_state": {"method": "r²SCAN", "program": "dft", "energy_above_hull_meV_per_atom": 0, "magnetic_order": "none"}, "notes_on_the_results": {"notes": ["The cheapest pair that stays exchanged is S–Zn (4.46 Å), whose exchange takes 7.28 eV.", "The exchanged S ends 2.0 Å from the site that it was given, so the energy is that of what the swap turns into, and not of a plain pair of antisites. The distances that shorten by 0.4 Å or more, to under 3.6 Å, are 1 S–Zn from 4.46 to 2.30 Å, 1 S–Zn from 3.81 to 2.48 Å, 2 Zn–Zn from 3.81 to 3.30 Å, 2 S–Zn from 3.81 to 3.29 Å and 1 S–S from 3.81 to 3.13 Å. Besides, 2 Zn and 2 S move by 0.6 to 2.0 Å.", "The crystal's gap in r²SCAN is 2.78 eV, and the swap leaves 2.0 electrons in it, about 0.4 eV above the valence band, and 4.0 empty states in it, about 2.3 eV above the valence band. Further filled levels lie up to about 0.1 eV above the valence band.", "A learned potential (PET-OMat) gave DFT its first guess. It also pushed the atoms around this pair to look for other minima, and the lowest that it reached in that way led DFT to the form that counts. S–Zn (2.33 Å) and S–Zn (3.91 Å) don't count, since on relaxing one of the two atoms goes back to its own site."]}, "run_times": {"this_property": ["The learned potential PET-OMat, relaxations of a supercell with an antisite pair, 2 runs (72 atoms): 46 s (1 defect position) and 54 s (2 defect positions) on 16 vCPUs.", "r²SCAN relaxation in a fixed cell, 4 runs (72 atoms, 2×2×2 k-mesh): from 43 s (5 steps) to 93 s (28 steps) on 16 vCPUs (AMD EPYC), summing to 4.0 min.", "r²SCAN single point, 7 runs (72 atoms): from 30 s (2×2×2 k-mesh, spin-polarised) to 77 s (3×3×3 k-mesh) on 16 vCPUs (AMD EPYC), summing to 5.2 min.", "r²SCAN single point, 2 runs (4 atoms): 5 s (144 k-points) and 6 s (486 k-points) on 4 vCPUs (AMD EPYC).", "Together these used 2.9 vCPU-hours.", "Its runs, timed or not, include those on the perfect crystal."]}}